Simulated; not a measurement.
{"formula": "RbNa3Ag2As2", "space_group": "Pm", "property": "spin–orbit splittings at the band edges", "method": {"name": "r²SCAN with spin–orbit coupling", "program": "dft", "known_error": "In our tests on 11 semiconductors with no atom heavier than tellurium, r²SCAN's split-off energies were typically 5% under the measured ones (in Carrier and Wei, arXiv:cond-mat/0403409), while its gaps are usually too narrow, and its spin splittings have had only one test against measurement (Sakano et al., arXiv:1205.3005)."}, "notes": ["The bands, and so the gap, were made self-consistent with spin–orbit coupling, with no atom moved.", "Coordinates of k are in the reciprocal axes of the conventional cell."], "caution": "The crystal's structure or ground state is in some doubt; see the notes after the results.", "values": {"r²SCAN_gap_without_the_coupling_eV": 0.78, "r²SCAN_gap_with_the_coupling_eV": 0.77, "valence_top_at": "zone-boundary point k = (0, 0, 0.5)", "conduction_bottom_at": "Γ", "valence_spin_splitting_meV": 0, "valence_spin_splitting_coefficient_α_eV_Å": 0.16, "conduction_spin_splitting_meV": 0, "conduction_spin_splitting_coefficient_α_eV_Å": 0.21}, "structure": {"cell": {"a": 5.761, "b": 5.662, "c": 6.327, "beta": 102.22}, "sites": [["Rb", "1a", 0, 0, 0], ["Na", "1a", 0.3614, 0, 0.6592], ["Na", "1b", 0.0902, 0.5, 0.3748], ["Na", "1b", 0.7272, 0.5, 0.6866], ["Ag", "2c", 0.5486, 0.2534, 0.1835], ["As", "1a", 0.8013, 0, 0.4734], ["As", "1b", 0.2958, 0.5, 0.8854]], "relaxed_in": "r²SCAN+rVV10", "starting_structure": "a calculated one from the Open Quantum Materials Database"}, "ground_state": {"method": "r²SCAN+rVV10", "program": "dft", "energy_above_hull_meV_per_atom": 50, "magnetic_order": "none"}, "notes_on_the_results": {"notes": ["Without the coupling, neither edge is a threefold level that lies clear of the other bands, so no split-off energy is given.", "Spins at the valence edge: the band's two branches lie within 1 meV of each other. Near the zone-boundary point k = (0, 0, 0.5) they part by 2αk, with a linear coefficient α of 0.16 eV Å along [0 1 0] and next to nothing across it. The spins keep mostly to one axis, roughly along [2 0 3]. Their component along it makes up 100% of their squared length, with each direction of k weighted by its splitting squared. Rashba's pattern makes up 48% of the spins' squared length, with the same weights.", "Spins at the conduction edge: the band's two branches lie within 1 meV of each other. Near Γ they part by 2αk, with a linear coefficient α of 0.21 eV Å along [0 1 0], 0.05 roughly along [1 0 3], and next to nothing at right angles to both. The spins keep mostly to one axis, along [2 0 −1]. Their component along it makes up 94% of their squared length, with each direction of k weighted by its splitting squared. Rashba's pattern makes up 41% of the spins' squared length, with the same weights.", "The remaining notes are on the crystal's structure and ground state.", "At its size, the gap in r²SCAN+rVV10 is typically 20 to 40% too narrow, by our tests, and can be under half the real one."]}, "run_times": {"this_property": ["r²SCAN single point, 2 runs (8 atoms): 10 s (48 k-points) and 22 s (200 k-points) on 4 vCPUs (Intel Xeon).", "r²SCAN single point with band energies (8 atoms, 120 k-points, bands at 208 k-points): 46 s on 16 vCPUs (Intel Xeon).", "r²SCAN single point with band energies (8 atoms, 120 k-points, bands at 21 k-points): 20 s on 4 vCPUs (Intel Xeon).", "r²SCAN+SOC single point with band energies (8 atoms, 80 k-points, with a search for the band edges over many further k-points): 38 s on 16 vCPUs (Intel Xeon).", "Together these used 26 vCPU-minutes."]}}